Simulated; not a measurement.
{"formula": "Na2LaTmTe4", "space_group": "P2/m", "property": "refractive index and optical absorption", "method": {"name": "r²SCAN+rVV10 by independent particles, moved to HSE06's gap, without excitons, local fields, phonons or spin–orbit coupling", "program": "our DFT code", "known_error": "We have no test with 4f electrons held in the core, and in our tests on 54 other crystals with direct gaps over 1.2 eV, it missed the refractive index measured below the gap by 3% on average."}, "notes": ["If p, d or f levels of Te form a band edge, spin–orbit coupling mixes them, which can brighten a weak or forbidden transition, though not one that parity forbids, and can shrink the spread between polarisations. The 4f electrons of Tm are held in the core, so every transition from or to them is missing, and the real crystal can absorb light below these onsets. r²SCAN+rVV10 misplaces the f levels of La, so the transitions from or to them are unreliable.", "The onsets share the error of HSE06's gap. In our tests on six semiconductors with 4f electrons in the core, HSE06's gap was narrower than the measured one, mostly an edge of absorption, by 0.35 eV on average and by up to 0.6.", "The remaining notes are on the crystal's structure and ground state.", "Tm is calculated as trivalent, with its 4f electrons held in the core, so their moment and levels are left out. Its PAW file is pslibrary's, regenerated with an added f projector that was set by agreement with VASP.", "Tm's empty 4f level may really lie below the conduction band, and narrow the gap.", "The gap in r²SCAN+rVV10 is typically 20 to 30% too narrow, by our tests.", "With spin–orbit coupling a gap in r²SCAN+rVV10 is usually too narrow, so it needn't be nearer the real one than the gap without.", "The ground state's values with spin–orbit coupling are our DFT code's without it, plus the changes that VASP finds in r²SCAN, since our DFT code can't add it with our PAW files that hold 4f electrons in the core."], "caution": "Some of these results are doubtful; see the notes after them.", "values": {"refractive_index_at_long_wavelengths": 2.6, "electronic_permittivity": 6.78, "refractive_index_at_589_nm": 2.94, "refractive_index_at_589_nm_by_polarisation": {"perpendicular to the ab plane": 2.75, "along b": 3.02, "along a": 3.05}, "birefringence_at_long_wavelengths": 0.166, "birefringence_at_589_nm": 0.294, "abbe_number": null, "onset_of_direct_absorption_at_1_per_μm_eV": 2.69, "onset_above_band_gap_eV": 0.78, "onset_of_direct_absorption_at_10_per_μm_eV": 2.85, "direct_absorption_at_589_nm_per_μm": 0.058, "efficiency_of_an_ideal_solar_cell_0.5_μm_thick_by_direct_absorption_percent": 8.0}, "structure": {"cell": {"a": 7.77, "b": 4.477, "c": 7.85, "beta": 109.19}, "sites": [["Na", "1a", 0, 0, 0], ["Na", "1e", 0.5, 0.5, 0], ["La", "1f", 0, 0.5, 0.5], ["Tm", "1g", 0.5, 0, 0.5], ["Te", "2m", 0.2611, 0, 0.7422], ["Te", "2n", 0.2677, 0.5, 0.2651]], "relaxed_in": "r²SCAN+rVV10", "starting_structure": "a calculated one from the Alexandria database"}, "ground_state": {"method": "r²SCAN+rVV10", "program": "our DFT code", "energy_above_hull_meV_per_atom": 12, "magnetic_order_without_4f_moments": "none"}, "notes_on_the_results": {"notes": ["Every transition is moved up by 0.28 eV, which makes the least direct gap 1.91 eV, as in HSE06. That is also its band gap, to within 0.02 eV.", "The transition across r²SCAN+rVV10's least direct gap, at Γ, is weak: its Kane energy 2|p|²/m is 0.03 eV, as a mean over polarisations. That is summed over the 2 transitions within about 0.03 eV of the lowest. The first transition at that point whose mean Kane energy is 1 eV or more lies 1.00 eV higher.", "Direct absorption that is under 1 per μm, but can still matter in a thick piece, begins at the least direct gap of 1.91 eV.", "Some polarisation reaches 1 per μm at 2.67 eV, and at 2.78 eV all of them do, a spread of 0.11 eV. The first polarisation lies along b and the last along c, 90° apart.", "Up to 9 eV, the mean ε₂, smoothed by 0.1 eV, has peaks of 12 at 3.1 eV and 11 at 5.5 eV.", "Light of 589 nm lies above the direct gap, so the index there is the real part of a complex one, which we haven't tested and which can change fast with the wavelength. The mean index rises by 0.4307 from 656 to 486 nm, for an Abbe number of 4.5, which doesn't count, since the crystal absorbs at or near those wavelengths.", "Sunlight (AM1.5G) offers 16.9 mA/cm² above the band gap of 1.90 eV, of which a film 500 nm thick on a mirror, with no reflection at its front, absorbs 5.5. With only the radiative loss of a perfect absorber with that gap, a film's efficiency would be 8.0%.", "Spin–orbit coupling, which is left out, narrows the least direct gap by an estimated 0.27 eV, and may move the onsets by as much. The absorption at 589 nm could then be much stronger.", "The remaining notes are on the crystal's structure and ground state.", "The ground state's band edges weren't searched for again with spin–orbit coupling, so its gap with that may be too wide."]}, "run_times": {"this_property": ["Our DFT code, HSE06 single point with band energies (8 atoms, 45 k-points, bands at 7 k-points): 2.1 min on 16 vCPUs (AMD EPYC).", "Our DFT code, r²SCAN+rVV10 single point with independent-particle optics (8 atoms, 60 k-points, 30-point k-mesh for the optics, 115 bands, k·p interpolation between the k-points): 50 s on 4 vCPUs (Intel Xeon).", "Our DFT code, r²SCAN+rVV10 single point with independent-particle optics (8 atoms, 60 k-points, 1 k-point for the optics, 34 empty bands): 22 s on 4 vCPUs (Intel Xeon).", "Together these used 39 vCPU-minutes."]}}